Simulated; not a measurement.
{"formula": "NiCO3", "space_group": "R-3c", "property": "surface energy and band edges", "of": {"face": "(0 1 -1 8)", "termination": "O, with NiCO at 0.46 Å beneath it as cut"}, "method": {"name": "r²SCAN+U (U = 2.4 eV on Ni) on a slab, with HSE06 for the band edges that are marked so", "program": "dft", "known_error": "Magnets with a gap are untested, and on ten faces of other crystals ionisation energies were on average 0.8 eV too low in r²SCAN and 0.4 eV off in HSE06, and up to 1.7 and 1.1 too low. No slab in those tests had a U."}, "notes": ["The slab was started in the crystal's magnetic order, and no other was tried at the face.", "The band edges are the crystal's own, and leave out the face's states in the gap.", "The moments are sizes, for each element's outermost atoms, however deep those lie. Each is within a sphere whose radius is about 0.4 of its atom's shortest bond, so a change in that bond at the face changes the value by that alone.", "The cut breaks 14.8 Ni–O (2.08 Å) bonds per nm², for the two new faces together.", "With a U, the d or f electrons at a face may have several states, and no other was sought.", "The slab is bare and stoichiometric. A learned potential (PET-OMat) chose its cut and starting positions, from which r²SCAN+U relaxed it, with its middle held. A reconstruction may have been missed.", "The remaining notes are on the crystal's structure and ground state.", "In our tests on oxides of divalent Mn or Ni, the gap in r²SCAN with a U was mostly too narrow, by up to 1.8 eV.", "r²SCAN+U can choose the wrong magnetic order, or give one to a crystal that really has none."], "caution": "The crystal's structure or ground state is in some doubt; see the notes after the results.", "structure": {"cell": {"a": 4.607, "c": 14.694}, "sites": [["Ni", "6b", 0, 0, 0], ["C", "6a", 0, 0, 0.25], ["O", "18e", 0.2787, 0, 0.25]], "relaxed_in": "r²SCAN+U (U = 2.4 eV on Ni)", "starting_structure": "a measured one from the Crystallography Open Database", "slab": {"atoms": 100, "thickness_A": 16.7, "surface_cell": {"a": 4.61, "b": 11.71, "gamma": 90.0}}}, "values": {"surface_energy_J_per_m2": 0.93, "ionisation_energy_eV": 7.28, "electron_affinity_eV": 3.22, "ionisation_energy_hse06_eV": 8.09, "electron_affinity_hse06_eV": 2.71, "gap_at_face_eV": 2.55, "filled_surface_states_above_valence_top_eV": 0.85, "empty_surface_states_below_conduction_bottom_eV": 0.67, "tensile_surface_stress_averaged_over_directions_N_per_m": 0.8, "outer_atoms_move_out_from_slab_middle_A": {"O": -0.1}, "moment_within_spheres_of_topmost_atoms_μB": {"Ni": 1.65}, "their_moment_within_spheres_in_the_crystal_μB": {"Ni": 1.72}}, "ground_state": {"method": "r²SCAN+U", "program": "dft", "energy_above_hull_meV_per_atom": 0, "magnetic_order": "antiferromagnetic"}, "notes_on_the_results": {"notes": ["The remaining notes are on the crystal's structure and ground state.", "In rougher runs, whose k-points may differ, another magnetic order has nearly the lowest one's energy, and a gap in r²SCAN+U that is about 0.4 eV narrower."]}, "run_times": {"this_property": ["The learned potential PET-OMat, first guess at the structure, which DFT may not use (10 atoms): 8 s on 4 vCPUs (Intel Xeon).", "The learned potential PET-OMat, screening and relaxations of candidate slabs, 3 runs (at most 96 atoms): from 72 s (1 face) to 3.5 min (13 faces) on 16 vCPUs (Intel Xeon), summing to 6.3 min.", "r²SCAN+U relaxation in a fixed cell, 6 runs (spin-polarised, cell with vacuum): from 24 s (40 atoms, 12 k-points, 5 steps) to 2.9 min (120 atoms, 8 k-points, 5 steps) on 16 vCPUs (AMD EPYC), summing to 7.8 min.", "r²SCAN+U single point, 9 runs (spin-polarised, cell with vacuum): from 16 s (40 atoms, 6 k-points) to 1.9 min (120 atoms, 10 k-points) on 16 vCPUs (AMD EPYC), summing to 7.3 min.", "r²SCAN+U single point, 3 runs (10 atoms, spin-polarised): from 14 s (150 k-points) to 23 s (190 k-points) on 4 vCPUs (AMD EPYC), summing to 53 s.", "r²SCAN+U single point with band energies, 3 runs (spin-polarised, cell with vacuum): from 75 s (60 atoms, 15 k-points, bands at 29 k-points) to 3.8 min (120 atoms, 10 k-points, bands at 22 k-points) on 16 vCPUs (AMD EPYC), summing to 7.5 min.", "r²SCAN+U single point with band energies, 2 runs (10 atoms, bands at 1 k-point, spin-polarised): 7 s (4×4×4 k-mesh) and 8 s (108 k-points) on 4 vCPUs (AMD EPYC).", "HSE06 single point with band energies (10 atoms, 4×4×4 k-mesh, bands at 2 k-points, spin-polarised): 19 s on 16 vCPUs (AMD EPYC).", "HSE06 single point, 3 runs (spin-polarised, cell with vacuum): from 15 min (40 atoms, 6 k-points) to 78 min (70 atoms, 6 k-points) on 16 vCPUs (AMD EPYC), summing to 2.5 h.", "Together these used 48 vCPU-hours.", "These runs were for 3 cuts of its faces together."]}}